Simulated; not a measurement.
{"formula": "C11H14N2OS", "space_group": "P-1", "property": "band gap", "method": {"name": "HSE06, without phonons or spin–orbit coupling, but for the values that name the coupling", "program": "dft", "known_error": "In our tests on crystals of molecules or rare-gas atoms, HSE06's gap was 2 to 4.6 eV narrower than our G₀W₀'s and 3.8 narrower than one measured band gap, though 0.3 above one edge of absorption."}, "notes": ["Coordinates of k are in the reciprocal axes of the conventional cell."], "structure": {"cell": {"a": 4.785, "b": 10.758, "c": 10.97, "alpha": 106.51, "beta": 100.29, "gamma": 93.13}, "sites": [["C", "2i", 0.0068, 0.0057, 0.2483], ["C", "2i", 0.0527, 0.7412, 0.6171], ["C", "2i", 0.1001, 0.2338, 0.2835], ["C", "2i", 0.1461, 0.9704, 0.6527], ["C", "2i", 0.1352, 0.1069, 0.2139], ["C", "2i", 0.1496, 0.3926, 0.1652], ["C", "2i", 0.1794, 0.8432, 0.5839], ["C", "2i", 0.3059, 0.0807, 0.1096], ["C", "2i", 0.3484, 0.8174, 0.4784], ["C", "2i", 0.3143, 0.32, 0.7835], ["C", "2i", 0.4388, 0.4352, 0.7522], ["H", "2i", 0.0301, 0.9059, 0.1955], ["H", "2i", 0.0677, 0.6407, 0.5645], ["H", "2i", 0.1372, 0.2693, 0.7049], ["H", "2i", 0.2407, 0.0511, 0.6273], ["H", "2i", 0.2073, 0.1148, 0.0289], ["H", "2i", 0.2331, 0.5412, 0.0906], ["H", "2i", 0.2364, 0.352, 0.8742], ["H", "2i", 0.2882, 0.8754, 0.4125], ["H", "2i", 0.3158, 0.7143, 0.4229], ["H", "2i", 0.3212, 0.9766, 0.0719], ["H", "2i", 0.4231, 0.393, 0.3248], ["H", "2i", 0.4746, 0.2539, 0.7968], ["H", "2i", 0.4228, 0.1568, 0.4811], ["H", "2i", 0.5215, 0.1321, 0.1452], ["O", "2i", 0.3265, 0.4708, 0.6602], ["N", "2i", 0.2412, 0.3432, 0.2611], ["N", "2i", 0.3088, 0.5036, 0.1649], ["S", "2i", 0.1436, 0.6698, 0.9519]], "relaxed_in": "r²SCAN+rVV10", "starting_structure": "a measured one from the Crystallography Open Database"}, "values": {"band_gap_eV": 4.18, "gap_type": "indirect", "valence_top_at": "zone-boundary point k = (0.5, 0.5, −0.5)", "conduction_bottom_at": "zone-boundary point k = (0.5, 0, 0)", "least_direct_gap_eV": 4.23, "least_direct_gap_at": "zone-boundary point k = (0.5, 0.5, −0.5)", "band_gap_with_spin_orbit_eV": 4.18}, "ground_state": {"method": "r²SCAN+rVV10", "program": "dft", "energy_above_hull_meV_per_atom": 131, "band_gap_eV": 3.4, "magnetic_order": "none"}, "notes_on_the_results": {"notes": ["Spin–orbit coupling doesn't change the gap in r²SCAN on this structure, and so is taken not to change HSE06's.", "The remaining notes are on the crystal's structure and ground state.", "Its volume ends 8% smaller than in the measured structure from which it began. The calculation leaves out thermal and zero-point expansion."]}, "run_times": {"this_property": ["HSE06 single point with band energies (58 atoms, 16 k-points, bands at 5 k-points): 35 s on 32 vCPUs (Intel Xeon).", "r²SCAN single point, 2 runs (58 atoms): 21 s (20 k-points) and 22 s (72 k-points) on 16 vCPUs (Intel Xeon).", "r²SCAN single point with band energies, 2 runs (58 atoms, 20 k-points): 17 s (bands at 16 k-points) and 23 s (bands at 70 k-points) on 16 vCPUs (Intel Xeon).", "r²SCAN+SOC single point with band energies (58 atoms, 20 k-points, with a search for the band edges over many further k-points): 39 s on 16 vCPUs (Intel Xeon).", "Together these used 51 vCPU-minutes.", "Of these, the runs added for a study of the band edges with spin–orbit coupling (methods run: r²SCAN, r²SCAN+SOC) used 33 vCPU-minutes.", "A calculation may also rest on runs that weren't added for it."]}}